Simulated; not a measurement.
{"formula": "Cs3Ge2Cl7", "space_group": "I4/mmm", "property": "orbital make-up of the electronic states", "method": {"name": "r²SCAN+rVV10, with Löwdin's projections of the states", "program": "our DFT code", "known_error": "In our tests on 61 crystals, our DFT code and VASP agreed within 0.05 eV on a centre and 1 point on a share nine times in ten, but another choice of orbitals often changes a share by 10 to 60% of itself, and typically moves a centre by 0.1 eV, or by 0.3 for an early metal's d and 0.7 for a metal's p."}, "notes": ["Our DFT code projects the states on free atoms' orbitals, made orthogonal by Löwdin's method, and our own script averages over energy, so counts and shares are approximate.", "A shell's centre is the mean energy of the middle 80% of its filled states, over all its element's atoms, and its marks are the means around their 10% and 90% points. Its count includes its share of the bonds, so a formally empty shell has one too.", "Energies are from the valence-band top, and states are counted down to −17 eV. A shell may have gaps between its marks, so its centre is a mean and needn't be a level. Weight in a distant band can pull a mark far out, and the centre too.", "The shares of the highest filled and the lowest empty state are means over any states that are degenerate with them. Those within 0.3 eV can differ, since a flatter band nearby can outweigh that state.", "The rest of the states lies in shells that aren't named, such as most elements' outer s, or in no orbital, as between the atoms. Most metals' empty p shells aren't projected on, so their neighbours' counts and shares take in part of that weight.", "The empty d shell of Cs isn't projected on, so the other atoms' shares take in part of that weight.", "These states are calculated without spin–orbit coupling, which would split Cs 5p.", "The remaining notes are on the crystal's structure and ground state.", "The gap of a halide in r²SCAN+rVV10 is typically 25 to 35% too narrow, by our tests."], "values": {"filled_shells": {"Cs 5p": {"electrons_per_atom": 6.0, "centre_eV": -8.45, "lower_mark_eV": -8.6, "upper_mark_eV": -8.2}, "Ge 4s": {"electrons_per_atom": 1.9, "centre_eV": -6.93, "lower_mark_eV": -11.1, "upper_mark_eV": -1.4}, "Ge 4p": {"electrons_per_atom": 1.6, "centre_eV": null, "lower_mark_eV": null, "upper_mark_eV": -2.9}, "Cl 3p": {"electrons_per_atom": 5.5, "centre_eV": -3.61, "lower_mark_eV": -5.7, "upper_mark_eV": -2.7}}, "shares_within_0.3_eV_of_the_valence_band_top_percent": {"Cl 3p": 53, "Ge 4s": 36, "Ge 4p": 8, "the rest": 3}, "shares_within_0.3_eV_of_the_conduction_band_bottom_percent": {"Ge 4p": 79, "Cl 3p": 5, "Ge 4s": 1, "the rest": 15}, "shares_of_the_highest_filled_state_percent": {"Cl 3p": 58, "Ge 4s": 39, "Ge 4p": 1, "the rest": 2}, "shares_of_the_lowest_empty_state_percent": {"Ge 4p": 82, "Cl 3p": 2, "the rest": 17}}, "structure": {"cell": {"a": 5.226, "c": 27.457}, "sites": [["Cs", "2a", 0, 0, 0], ["Cs", "4e", 0, 0, 0.1822], ["Ge", "4e", 0, 0, 0.4027], ["Cl", "2b", 0, 0, 0.5], ["Cl", "4e", 0, 0, 0.3075], ["Cl", "8g", 0, 0.5, 0.0953]], "relaxed_in": "r²SCAN+rVV10", "starting_structure": "a calculated one from the Alexandria database"}, "ground_state": {"method": "r²SCAN+rVV10", "program": "our DFT code", "energy_above_hull_meV_per_atom": 18, "magnetic_order": "none"}, "notes_on_the_results": {"notes": ["Part of Ge 4p lies far down, among the s bands, which pull its lower mark down to −16.1 eV, and can pull its centre too, which comes out at −6.63 eV, so neither is given as a value.", "The highest energy at which Cs 5p holds most of the states is −8.18 eV, with no empty range between that and the next filled states."]}, "run_times": {"this_property": ["Our DFT code, r²SCAN+rVV10 single point with density of states (12 atoms, 5×5×5 k-mesh, 11×11×11 k-mesh for the density of states): 59 s on 16 vCPUs (Intel Xeon)."]}}